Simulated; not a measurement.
{"formula": "TiS3", "space_group": "P2_1/m", "property": "relaxed structure and ground state", "method": {"name": "AM05", "program": "VASP 6.6.1", "in_general": "The crystal is relaxed with density functional theory in VASP, a plane-wave PAW code, using AM05, a GGA functional, with spin. DFT starts from a learned potential's guess (PET-MAD or PET-OMat) where that lies near the starting structure, and from the starting structure too where the guess goes far. A few collinear magnetic orders are tried wherever a moment survives, and the relaxation keeps the starting symmetry unless such an order lowers it. All this is at 0 K, for perfectly ordered crystals, without zero-point energy, spin–orbit coupling, a Hubbard U or long-range dispersion forces. VASP gives the energies, forces and stresses, and our own optimiser moves the atoms and the cell, with the stress corrected for the finite cutoff."}, "caution": "Some of these results are doubtful; see the notes after them.", "values": {"volume_Å3_per_atom": 26.06, "density_g_per_cm3": 2.29, "band_gap_eV": 0.2, "least_direct_gap_eV": 0.2, "magnetic_order": "none"}, "structure": {"cell": {"a": 4.932, "b": 3.37, "c": 12.576, "beta": 93.93}, "sites": [["Ti", "2e", 0.2315, 0.25, 0.3942], ["S", "2e", -0.004, 0.25, 0.724], ["S", "2e", 0.5823, 0.25, 0.7239], ["S", "2e", 0.7438, 0.25, 0.4648]], "relaxed_in": "AM05", "starting_structure": "a measured one from the Crystallography Open Database", "before_relaxation": {"space_group": "P2_1/m", "cell": {"a": 4.948, "b": 3.379, "c": 8.748, "beta": 97.62}, "sites": [["Ti", "2e", 0.2128, 0.25, 0.349], ["S", "2e", 0.0386, 0.25, 0.8236], ["S", "2e", 0.6117, 0.25, 0.827], ["S", "2e", 0.7399, 0.25, 0.4486]]}}, "measured": ["Measured at 293 K: a = 4.948 Å, b = 3.379 Å, c = 8.748 Å and β = 97.62° (Lipatov et al., Nanoscale, 2015; COD 1520546). The relaxed volume is 43.9% larger. In the measured cell, the relaxed fractional coordinates put every atom within 0.90 Å of its measured place."], "notes_on_the_results": {"notes": ["Relaxed TiS₃: space group P2_1/m, 8 atoms in the primitive cell, 26.06 Å³ per atom, 2.29 g/cm³", "Neighbours: Ti has 8 S (2 at 2.44, 4 at 2.47 and 2 at 2.62 Å). S1 has 1 S at 2.04 Å and 2 Ti at 2.47 Å. S2 has 1 S at 2.04 Å and 2 Ti at 2.47 Å. S3 has 4 Ti (2 at 2.44 and 2 at 2.62 Å). The shortest Ti–Ti distance is 3.37 Å.", "The strongest bonds, judged by their lengths, form layers, and the shortest contact between those is S–S at 7.14 Å.", "DFT ends in this structure from a learned potential's guess, which lay near the starting structure.", "Elemental S couldn't be calculated in AM05, so there is no formation energy.", "Magnetism: no moments. No lower state came from starting with parallel or opposed spins.", "Band gap (AM05): 0.20 eV, direct, at the zone-boundary point k = (0, 0, 0.5). The valence bands are as high at Γ, to within 0.01 eV. Here k is in the reciprocal axes of the conventional cell."], "on_the_method": {"caveats": ["Its layers, chains or molecules are all but unbound in this functional, so its volume probably depends on where the relaxation stopped."]}}, "run_times": {"this_calculation": ["VASP, AM05 single point, 4 runs (8 atoms): from 45 s (36 k-points, spin-polarised, light settings) to 9.9 min (48 k-points, spin-polarised, light settings) on 16 vCPUs, summing to 24 min.", "The learned potential PET-OMat, finite-difference Hessian to precondition DFT's relaxation, 4 runs (8 atoms): 9 to 11 s each on 4 vCPUs (AMD EPYC), summing to 41 s.", "VASP, AM05 relaxation, 4 runs (8 atoms): from 6.7 min (72 k-points, 10 steps) to 54 min (100 k-points, 8 steps) on 16 vCPUs, summing to 86 min.", "VASP, AM05 single point with band energies (8 atoms, 100 k-points, bands at 207 k-points): 5.3 min on 16 vCPUs (AMD EPYC).", "Together these used 31 vCPU-hours."]}}